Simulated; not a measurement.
{"formula": "Sr8Pd3Ag2", "space_group": "Cmmm", "property": "electric field gradients and quadrupole couplings", "method": {"name": "r²SCAN", "program": "our DFT code", "known_error": "In our tests on 74 crystals, 83 quadrupole couplings of various elements lay typically 10% from the measured ones, and within 25% four times in five, though small ones can be far off."}, "notes": ["The gradients are for atoms at rest. Vzz is the tensor's principal value of largest size. A coupling is the size of eQVzz/h, for the isotope's tabulated quadrupole moment Q (Stone, IAEA, INDC(NDS)-0833, 2021). A site's number counts its element's sites in the structure's order."], "caution": "Some of these results are doubtful; see the notes after them.", "structure": {"cell": {"a": 10.768, "b": 15.324, "c": 5.351}, "sites": [["Sr", "4i", 0, 0.1201, 0], ["Sr", "4i", 0, 0.3829, 0], ["Sr", "8q", 0.2453, 0.3812, 0.5], ["Pd", "2c", 0.5, 0, 0.5], ["Pd", "4g", 0.248, 0, 0], ["Ag", "4j", 0, 0.2493, 0.5]], "relaxed_in": "r²SCAN", "starting_structure": "a calculated one from the Alexandria database"}, "values": {"sites": {"Sr1": {"Vzz_1e21_V_per_m2": 0.71, "asymmetry": 0.42, "isotope": "87Sr", "quadrupole_coupling_size_MHz": 5.26, "highest_NQR_line_MHz": 0.864}, "Sr2": {"Vzz_1e21_V_per_m2": -2.91, "asymmetry": 0.75, "isotope": "87Sr", "quadrupole_coupling_size_MHz": 21.5, "highest_NQR_line_MHz": 3.41}, "Sr3": {"Vzz_1e21_V_per_m2": -2.59, "asymmetry": 0.28, "isotope": "87Sr", "quadrupole_coupling_size_MHz": 19.1, "highest_NQR_line_MHz": 3.17}, "Pd1": {"Vzz_1e21_V_per_m2": -1.16, "asymmetry": 0.23, "Vzz_axis": "along b", "isotope": "105Pd", "quadrupole_coupling_size_MHz": 18.4, "highest_NQR_line_MHz": 5.48}, "Pd2": {"Vzz_1e21_V_per_m2": -0.97, "asymmetry": 0.86, "Vzz_axis": "along a", "isotope": "105Pd", "quadrupole_coupling_size_MHz": 15.4, "highest_NQR_line_MHz": 4.18}, "Ag": {"Vzz_1e21_V_per_m2": -1.47, "asymmetry": 0.22}}}, "ground_state": {"method": "r²SCAN", "program": "our DFT code", "energy_above_hull_meV_per_atom": 77, "magnetic_order": "none"}, "notes_on_the_results": {"notes": ["At Pd1, a coarser mesh of k-points changes the gradient by 7%.", "At Pd2, a coarser mesh of k-points changes the gradient by 6%.", "By Löwdin's projections, Pd1's d orbitals hold 9.46 electrons, and dxy + dx²−y² − (dxz + dyz)/2 − dz² is 0.00, with z along the axis of Vzz; Pd2's d orbitals hold 9.48 electrons, and dxy + dx²−y² − (dxz + dyz)/2 − dz² is 0.00, with z along the axis of Vzz. These counts move charge from anions to cations, so they compare only between sites with like neighbours, and to about 0.03 electron. A positive imbalance makes Vzz more positive, but uneven p orbitals, which aren't counted, often outweigh it.", "The gradient at Pd1 and Pd2 is what is left of large parts that cancel. In our repeats of gradients over 0.3 × 10²¹ V/m² that passed our other checks, our DFT code's and VASP's sizes differed by over a quarter at 3 of 36 sites of Pd and 12 of 55 of Pt.", "At Sr1, Sr2, Sr3 and Ag, a coarser mesh of k-points may change the gradient by up to a quarter, or by 0.04 × 10²¹ V/m² where it is small.", "Where the asymmetry is near 1, Vzz's sign and axis say little."]}, "run_times": {"this_property": ["Our DFT code, r²SCAN single point with electric field gradients, 2 runs (13 atoms): 13 s (224 k-points) and 27 s (432 k-points) on 16 vCPUs.", "Our DFT code, r²SCAN single point (13 atoms, 224 k-points): 23 s on 16 vCPUs (Intel Xeon).", "Together these used 17 vCPU-minutes."]}}